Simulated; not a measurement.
{"formula": "SrIr2Sb2", "space_group": "P2_1/m", "property": "band gap", "method": {"name": "HSE06, without phonons or spin–orbit coupling, but for the values that name the coupling", "program": "dft", "known_error": "In our tests HSE06 closed several narrow gaps, of up to 0.3 eV, and an optical one of 0.75 eV. A zero can also be false where the real crystal has a lower symmetry."}, "values": {"band_gap_eV": 0.0, "band_gap_with_spin_orbit_eV": 0.0}, "structure": {"cell": {"a": 4.7, "b": 4.602, "c": 10.313, "beta": 92.07}, "sites": [["Sr", "2e", 0.2399, 0.25, 0.2492], ["Ir", "2e", 0.2621, 0.25, 0.6218], ["Ir", "2e", 0.8101, 0.25, 0.0043], ["Sb", "2e", 0.2929, 0.25, 0.8775], ["Sb", "2e", 0.7525, 0.25, 0.5026]], "relaxed_in": "r²SCAN", "starting_structure": "a calculated one from the Open Quantum Materials Database"}, "ground_state": {"method": "r²SCAN", "program": "dft", "energy_above_hull_meV_per_atom": 26, "band_gap_eV": 0.0, "band_gap_with_spin_orbit_eV": 0.0, "magnetic_order": "none"}, "notes_on_the_results": {"notes": ["When HSE06 is made self-consistent with spin–orbit coupling, there is still no gap."]}, "run_times": {"this_property": ["HSE06 single point with band energies (10 atoms, 64 k-points, bands at 9 k-points): 31 s on 16 vCPUs (AMD EPYC).", "r²SCAN+SOC single point with band energies (10 atoms, 120 k-points, with a search for the band edges over many further k-points): 28 s on 16 vCPUs (AMD EPYC).", "HSE06+SOC single point with band energies (10 atoms, 64 k-points, bands at 5 k-points): 3.0 min on 32 vCPUs (AMD EPYC).", "Together these used 1.8 vCPU-hours."]}}